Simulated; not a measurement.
{"formula": "BaRhIn6", "space_group": "P4/mmm", "property": "optical response and colour of a metal", "method": {"name": "r²SCAN", "program": "dft", "known_error": "In our tests on 21 metals, its reflectance near 633 nm missed the measured one by 4 percentage points in the median, but by 19 to 28 in copper, TiN and AuAl₂, and in an earlier test by 38 in VN."}, "notes": ["The spectrum is that of independent particles, without local fields or spin–orbit coupling. The free electrons' damping isn't calculated, but taken as 0.1 eV. The transitions between bands are smeared by 0.1 eV, and their lifetimes, which would smooth peaks and dips, are left out.", "A reflectance is a flat surface's at normal incidence, and the colour is that of its mirror reflection in daylight. They and ε are means over polarisations. The film is free-standing and has that mean ε, and the sunlight is AM1.5G. The sphere is far smaller than the wavelength, and a value for a range is a mean over photon energy. The dip is the lowest clear local minimum from 390 to 750 nm, and its place is only rough.", "The lowest plasmon is taken as the first energy at which ε₁ rises through zero with an ε₂ under 2, or under 5 if that zero is sharp. The strongest peak of energy loss can lie far higher. Over 8 eV ε₁ often grazes zero, so the plasmon can be many eV wide, and another zero could have counted. Its energy hasn't been tested against measurement."], "structure": {"cell": {"a": 4.727, "c": 9.367}, "sites": [["Ba", "1a", 0, 0, 0], ["Rh", "1b", 0, 0, 0.5], ["In", "2h", 0.5, 0.5, 0.15], ["In", "4i", 0, 0.5, 0.3422]], "relaxed_in": "r²SCAN", "starting_structure": "a calculated one from the Alexandria database"}, "values": {"unscreened_plasma_energy_of_free_electrons_eV": 4.73, "least_unscreened_plasma_energy_over_polarisations_eV": 3.66, "polarisation_of_plasmon_and_onset": "across c", "lowest_plasmon_eV": 11.0, "interband_onset_eV": null, "reflectance_percent": {"450 nm": 60, "550 nm": 58, "633 nm": 57, "650 nm": 57}, "permittivity_at_633_nm": {"ε1": -3.3, "ε2": 21}, "dip_in_reflectance": {"wavelength_nm": 720, "reflectance_percent": 54}, "interband_ε2": {"0.5 eV": 60, "0.75 eV": 46, "1 eV": 28, "1.25 eV": 24, "1.5 eV": 20, "2 eV": 20, "3 eV": 12, "5 eV": 5.1}, "plasmonic_quality_−ε1/ε2_at_633_nm": 0.16, "colour_CIELAB": {"L*": 81, "a*": 0, "b*": -2, "C*": 2}, "sunlight_absorbed_by_an_opaque_piece_percent": 38, "daylight_through_a_10_nm_film_percent": 22, "width_of_hyperbolic_range_eV": 0.0, "absorption_of_a_small_sphere_in_water_um2_per_um3": {"400 to 700 nm": 16, "700 to 1350 nm": 6.0}, "mean_interband_ε2_from_800_to_2500_nm": 34}, "ground_state": {"method": "r²SCAN", "program": "dft", "energy_above_hull_meV_per_atom": 33, "magnetic_order": "none"}, "notes_on_the_results": {"notes": ["The free electrons' plasma energy is 4.73 eV (5.2 across c and 3.7 along c). The plasmon is given for light polarised across c, where the crystal conducts best. With the transitions between bands, the lowest plasmon lies at 11.00 eV, where that polarisation's ε₁ rises through zero and ε₂, with the free electrons' part, is 0.53.", "For light polarised across c, the ε₂ of the transitions between bands is already over 1 at 0.3 eV, the lowest energy that is looked at, so no onset is given. A clear window, in which it stays under 1 just above the plasmon, is looked for only where the plasmon lies under 5 eV.", "At 633 nm, by axis, ε is −7.8 + 23i across c and 5.8 + 16i along c. Depending on the polarisation, it reflects 63% across c and 46% along c, a contrast of 17 points.", "The absorption of a small sphere of it in water has no strong, clear peak between 0.5 and 5 eV, but rises to 103 μm² per μm³ by 5 eV. The sphere's plasmon needs ε₁ near −3.5 and a small ε₂.", "From 1.72 eV to 2.43 eV, ε₁ is negative for one polarisation and positive for another. But to count as hyperbolic it has to be larger in size than ε₂ in both, and no such range is 0.05 eV wide. Within that stretch it comes nearest at 2.03 eV, where ε is −7.5 + 21i across c and 6.6 + 18i along c."]}, "run_times": {"this_property": ["r²SCAN single point with independent-particle optics (8 atoms, 294 k-points, 147-point k-mesh for the optics, 122 bands, k·p interpolation between the k-points): 69 s on 4 vCPUs (AMD EPYC)."]}}